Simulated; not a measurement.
{"formula": "GaAlSb2", "space_group": "R3m", "property": "point defect", "of": {"defect": "C on Sb's site", "site": ["Sb", "3a", 0, 0, 0.1246]}, "method": {"name": "r²SCAN+rVV10 supercell at one k-point, searched from several starting structures in PBEsol, corrected for its size, and set against HSE06's band edges", "program": "VASP 6.6.1, with our DFT code for the band edges and the permittivity, and pydefect 0.10.1 for the correction", "known_error": "Twenty-four acceptors' levels were 0.26 eV from measured ones on average, and mostly too deep; formation energies were 0.5 eV off for Schottky and Frenkel pairs, nearly all in halides, and a like calculation of neutral oxygen vacancies was 0.8 eV off."}, "notes": ["Charges from +1 to −1 were calculated, in a supercell of 48 atoms whose images lie 11.5 Å apart. There, at one mean-value k-point, away from Γ, VASP relaxed seven defect structures with PBEsol, and then, with r²SCAN+rVV10, the best at each charge that the defect held. A relaxation stops, often at its first step in the second functional, once it is predicted to gain under 4 meV more in the first or 8 meV in the second, and that gain is counted. One that runs out of steps may have up to 50 meV left. The size correction (after Kumagai and Oba) uses a static permittivity of 13.6 to 13.8 by axis. Of two sites it is on the one that is lowest at a charge of −1, by 0.63 eV in PBEsol. Its other charges were started only there, and on another site its levels may differ.", "Only the nearest neighbours are listed, so longer bonds may be left out.", "The remaining notes are on the crystal's structure and ground state.", "Without spin–orbit coupling, a narrow gap in r²SCAN+rVV10 of a compound of Sb, Te, Hg or Tl can be too wide as well as too narrow.", "With spin–orbit coupling a gap in r²SCAN+rVV10 is usually too narrow, so it needn't be nearer the real one than the gap without."], "structure": {"cell": {"a": 4.338, "c": 21.234}, "sites": [["Ga", "3a", 0, 0, 0], ["Al", "3a", 0, 0, 0.4997], ["Sb", "3a", 0, 0, 0.1246], ["Sb", "3a", 0, 0, 0.6253]], "relaxed_in": "r²SCAN+rVV10", "starting_structure": "a calculated one from the Materials Project"}, "values": {"host_band_gap_eV": 1.05, "stable_charges": [0, -1], "transition_levels": [{"charges": "0/-1", "above_valence_band_eV": 0.03, "below_conduction_band_eV": 1.02, "kind": "shallow acceptor"}], "formation_energy_with_fermi_level_at_valence_band_top_eV": {"0": 2.1, "-1": 2.13}, "formation_energy_with_fermi_level_in_mid_gap_eV": 1.6, "growth_for_these_energies": {"favours_the_defect": "most", "chemical_potentials_from_elements_at_0_K_eV": {"C": 0.0, "Sb": -0.08}, "in_equilibrium_with": ["elemental C", "solid GaSb from the Materials Project", "solid Al₄C₃ from the Materials Project"]}}, "ground_state": {"method": "r²SCAN+rVV10", "program": "our DFT code", "energy_above_hull_meV_per_atom": 3, "magnetic_order": "none"}, "notes_on_the_results": {"notes": ["Aligned by the mean electrostatic potential, HSE06's valence-band top lies 0.17 eV below r²SCAN+rVV10's, and its conduction-band bottom 0.19 eV above r²SCAN+rVV10's, whose gap is 0.68 eV with the supercell's settings. These values leave out spin–orbit coupling, which narrows the ground state's gap by 0.21 eV. Unless it is said below, a deep level stays put while those edges move, so its depth changes by that edge's shift.", "The level (0/−1) is shallow: no deeper state of its hole was found by a search that began in PBEsol, and a hydrogen-like model with a calculated band mass of 0.35 free-electron masses binds it by roughly 0.025 eV.", "At a charge of −1, it has 3 Al at 2.04 Å and 1 Ga at 2.07 Å, where Sb had 1 Ga at 2.65 Å and 3 Al at 2.66 Å.", "These energies put the crystal 3 meV per atom above its competing phases of other formulas, which is within the functional's error, so it is taken as level with them, which narrows the chemical potentials' range or fixes them."]}, "run_times": {"this_property": ["Our DFT code, r²SCAN single point, 2 runs (4 atoms): 5 s (108 k-points) and 8 s (392 k-points) on 4 vCPUs (AMD EPYC).", "Our DFT code, r²SCAN single point with band energies, 4 runs (4 atoms, 196 k-points): from 6 s (bands at 4 k-points) to 12 s (bands at 98 k-points) on 4 vCPUs, summing to 32 s.", "Our DFT code, HSE06 single point with band energies (4 atoms, 108 k-points, bands at 1 k-point): 20 s on 16 vCPUs (AMD EPYC).", "Our DFT code, r²SCAN DFPT Γ-point phonons, permittivity and Born charges with their ground state (4 atoms, 392 k-points, further k-points of its own for the field's response): 2.6 min on 4 vCPUs (Intel Xeon 6975P-C).", "pydefect, finite-size charge corrections, 6 runs: 2 s each on 4 vCPUs (Intel Xeon), summing to 12 s.", "Its runs, timed or not, include those on the perfect crystal, and any on an element, but not those behind its hull of competing phases."]}}